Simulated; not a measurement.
{"formula": "RbCrVI6", "space_group": "P312", "property": "magnetic ground state among collinear orders", "method": {"name": "r²SCAN+U+rVV10 (U = 1 eV on Cr and 1 eV on V)", "program": "dft", "known_error": "On oxides and halides with a U in our tests, it told rightly whether a magnet has a net moment or is an antiferromagnet in 158 of 184, missed measured ordered moments by 0.3 μB on average, and gave an order to 10 of 11 that really have none. Its competing phases and elements may have used any of our builds. Put on one zero, their energies agreed within 0.13 meV per atom in nine of ten, but about one magnetic run in fifty ended in another state."}, "notes": ["The moments are spins alone, and a site's is that within a sphere whose radius is about 0.4 of its atom's shortest bond.", "The values with spin–orbit coupling rest on a further run, with no atom moved and the spins started along c. All the others leave it out.", "In our tests on five chlorides and bromides, the gap in r²SCAN with a U was up to 1.5 eV too narrow."], "caution": "Some of these results are doubtful; see the notes after them.", "values": {"magnetic_order": "ferromagnetic", "kind_of_order_is_decided_in_this_method": false, "net_moment_μB_per_formula_unit": 6.0, "magnetisation_T": 0.19, "site_moments_μB": {"Cr": 3.24, "V": 2.65, "I": -0.06}, "with_spin_orbit": {"sizes_of_spin_moments_μB": {"Cr": 3.25, "V": 2.66}, "net_spin_moment_μB_per_formula_unit": 6.02}, "without_it_on_the_same_k_points": {"sizes_of_spin_moments_μB": {"Cr": 3.24, "V": 2.65}, "net_spin_moment_μB_per_formula_unit": 6.0}, "list_of_orders": [{"order": "parallel spins", "energy_meV_per_magnetic_atom": 0}, {"order": "spins opposed in none of the Cr–V pairs at 4.16 Å and all of the Cr–Cr pairs at 8.08 Å", "energy_meV_per_magnetic_atom": 0.1}, {"order": "spins opposed in 1/3 of the Cr–V pairs at 4.16 Å and all of the Cr–Cr pairs at 8.08 Å", "energy_meV_per_magnetic_atom": 12.4}, {"order": "spins opposed in all of the Cr–V pairs at 4.16 Å and all of the Cr–Cr pairs at 8.08 Å", "energy_meV_per_magnetic_atom": 32}, {"order": "Cr opposed to V (spins opposed in all of the Cr–V pairs at 4.16 Å and none of the Cr–Cr pairs at 8.08 Å)", "energy_meV_per_magnetic_atom": 33}]}, "structure": {"cell": {"a": 7.204, "c": 8.077}, "sites": [["Rb", "1a", 0, 0, 0], ["Cr", "1d", "1/3", "2/3", 0.5], ["V", "1f", "2/3", "1/3", 0.5], ["I", "6l", 0.0086, 0.3668, 0.6968]], "relaxed_in": "r²SCAN+U+rVV10 (U = 1 eV on Cr and 1 eV on V)", "starting_structure": "a calculated one from the Alexandria database"}, "ground_state": {"method": "r²SCAN+U+rVV10", "program": "dft", "energy_above_hull_meV_per_atom": 46}, "notes_on_the_results": {"notes": ["By their coarse meshes of k-points, the list's energies can be several meV off.", "The magnetic order is undecided, since the lowest states are too close to rank with confidence. One of them has opposed spins and no net moment, and the values are for another.", "This is the lowest state found from eight collinear starts. The list's distances and energies, per Cr or V atom, are from rougher runs with fewer k-points, on the structure relaxed from parallel spins. With the full k-points, and relaxed only where that promised a gain, the best other state lies 0.1 meV per Cr or V atom higher. The gap depends on the order: in r²SCAN+U+rVV10 and on the same k-points, another state, with opposed spins and no net moment, has a gap that is 0.06 eV wider. The list leaves out further states, from +12.4 up."]}}